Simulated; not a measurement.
{"material": "Zn₀.₃₇₅Mg₀.₆₂₅Se/In₀.₃₁₂₅Al₀.₆₈₇₅As₀.₉₃₇₅Sb₀.₀₆₂₅ on InP(110)", "family": "junctions between semiconductors of different families", "design": {"substrate": "InP", "face": "110", "first": "Zn0.375Mg0.625Se", "second": "In0.3125Al0.6875As0.9375Sb0.0625"}, "junction": "Zn₀.₃₇₅Mg₀.₆₂₅Se/In₀.₃₁₂₅Al₀.₆₈₇₅As₀.₉₃₇₅Sb₀.₀₆₂₅ on InP(110)", "substrate": "InP", "face": "110", "method": "VASP. Each layer is strained to the substrate's lattice and relaxed in r²SCAN+rVV10. Its band edges are HSE06's, plus the shift that spin–orbit coupling gives the valence edge in r²SCAN. A superlattice of the two, relaxed in r²SCAN, lines them up. An alloy's conduction edge is the centre of its lowest unfolded valley. Its valence edge comes from the centre of its cell's three top levels, split again by the standard three-band formula, with its parents' calculated splitting under this strain and the cell's own strength of spin–orbit coupling.", "check_against_measurements": {"summary": "Against 14 measured junctions between families, the barrier for holes missed by 0.38 eV on average and by up to 0.75. Ten have germanium or its tin alloy as one side, six of them from one laboratory, and all ten steps came out too large in size. Only two join a III–V to a II–VI, and both came out about 0.2 eV too small. The other two, with silicon and copper chloride, came out 0.6 eV too small, and silicon-rich layers were left out of these rules after that was seen. Ten were measured on (001), where the offset depends on the interface's make-up, and all were calculated on (110). Barriers for electrons missed by 0.34 on average, their changes were no better than predicting none, and the gaps weren't scored.", "properties": {"barrier for holes": {"bar": "missed, with values 0.38 eV off on average against a bar of 0.34, though its error in a change is 0.17 where predicting no change has 0.49", "least_change_taken_as_resolved": "0.65 eV"}}, "failed": {"barrier for electrons": "an error in a change of 0.34 eV, against a bar of 0.17 and 0.33 for predicting no change"}}, "limits": "The atoms are at rest and the interfaces abrupt. Each layer is taken as coherent and uniform, whether or not it could be grown so. This method's gaps are mostly too small, by up to about 0.3 eV in cubic III–V compounds, 0.5 in cubic II–VI ones and 0.9 in ZnO, so it can close a narrow gap that is really open. Real interfaces between families mix and dope each other, which is left out. Against the centre of the top levels in cells of 256 atoms, in r²SCAN without spin–orbit coupling, an alloy's valence edge was mostly within 0.04 eV, but up to 0.12 too low in alloys of very unlike anions, whose highest, partly localised level lay up to 0.18 above it. The small cell also mixes the valleys, so the conduction edge can lie 0.3 eV above the cell's lowest level, and is then uncertain by about 0.1.", "definition": "A barrier is the step in energy that a carrier meets in passing from the first layer into the second, as the mean of the superlattice's two interfaces. For electrons it is the second layer's conduction edge less the first's, and for holes the first layer's valence edge less the second's.", "barriers_eV": {"HSE06": {"electrons": 0.041, "holes": -1.389}, "HSE06 with spin–orbit coupling": {"electrons": 0.041, "holes": -1.379}}, "alignment_as_calculated": "of type II, with electrons in the first layer and holes in the second, whose edges lie 1.50 eV apart, though its smaller barrier is near enough to zero for the method's error to change the type", "first_layer": {"material": "Zn0.375Mg0.625Se", "cell": "one special quasirandom structure of 32 atoms", "unstrained_a_by_Vegards_law_A": 5.826, "mean_strain_in_plane_percent": 1.01, "strain_along_growth_axis_percent": -0.91, "mean_tensile_stress_in_plane_GPa": 0.9, "mean_bond_lengths_A": {"Mg–Se": 2.567, "Zn–Se": 2.477}, "band_gap_eV": {"HSE06": 2.971, "HSE06 with spin–orbit coupling": 2.878}, "HSE06_valleys_above_conduction_edge_eV": {"Γ": [0.0], "X": [1.05, 1.05, 1.03], "Δ": [1.22, 1.22, 1.2], "L": [1.36, 1.36, 1.47, 1.51]}, "splitting_of_top_two_valence_bands_from_its_parents_under_this_strain_eV": 0.076, "small_cells_own_highest_level_above_the_valence_edge_eV": 0.004, "structure_before_relaxing": {"cell_A": [[8.323, 0.0, 0.0], [0.0, 11.77, 0.0], [0.0, 0.0, 8.19]], "symbols": ["Zn", "Se", "Zn", "Se", "Mg", "Se", "Zn", "Se", "Zn", "Se", "Mg", "Se", "Zn", "Se", "Mg", "Se", "Mg", "Se", "Mg", "Se", "Mg", "Se", "Mg", "Se", "Zn", "Se", "Mg", "Se", "Mg", "Se", "Mg", "Se"], "positions_A": [[0.0, 0.0, 1.024], [0.0, 1.471, 3.071], [2.081, 2.942, 3.071], [2.081, 4.414, 1.024], [0.0, 0.0, 5.118], [0.0, 1.471, 7.166], [2.081, 2.942, 7.166], [2.081, 4.414, 5.118], [0.0, 5.885, 1.024], [0.0, 7.356, 3.071], [2.081, 8.828, 3.071], [2.081, 10.299, 1.024], [0.0, 5.885, 5.118], [0.0, 7.356, 7.166], [2.081, 8.828, 7.166], [2.081, 10.299, 5.118], [4.161, 0.0, 1.024], [4.161, 1.471, 3.071], [6.242, 2.942, 3.071], [6.242, 4.414, 1.024], [4.161, 0.0, 5.118], [4.161, 1.471, 7.166], [6.242, 2.942, 7.166], [6.242, 4.414, 5.118], [4.161, 5.885, 1.024], [4.161, 7.356, 3.071], [6.242, 8.828, 3.071], [6.242, 10.299, 1.024], [4.161, 5.885, 5.118], [4.161, 7.356, 7.166], [6.242, 8.828, 7.166], [6.242, 10.299, 5.118]]}, "structure_after_relaxing": {"cell_A": [[8.323, 0.0, 0.0], [0.0, 11.77, 0.0], [0.0, 0.0, 8.164]], "symbols": ["Zn", "Se", "Zn", "Se", "Mg", "Se", "Zn", "Se", "Zn", "Se", "Mg", "Se", "Zn", "Se", "Mg", "Se", "Mg", "Se", "Mg", "Se", "Mg", "Se", "Mg", "Se", "Zn", "Se", "Mg", "Se", "Mg", "Se", "Mg", "Se"], "positions_A": [[0.04, 0.047, 1.017], [0.056, 1.507, 3.0], [2.051, 2.972, 3.038], [2.077, 4.423, 1.021], [0.003, 0.022, 5.103], [0.057, 1.51, 7.202], [2.053, 2.973, 7.167], [2.023, 4.356, 5.102], [0.019, 5.834, 1.018], [0.023, 7.228, 3.063], [2.07, 8.779, 3.033], [2.027, 10.353, 1.02], [0.03, 5.823, 5.106], [0.009, 7.235, 7.143], [2.064, 8.778, 7.171], [2.059, 10.269, 5.103], [4.157, 0.031, 1.02], [4.092, 1.574, 3.061], [6.254, 2.963, 3.037], [6.237, 4.525, 1.022], [4.106, 0.027, 5.103], [4.094, 1.574, 7.144], [6.254, 2.967, 7.169], [6.312, 4.453, 5.102], [4.136, 5.84, 1.026], [4.168, 7.312, 2.999], [6.288, 8.782, 3.036], [6.327, 10.386, 1.02], [4.157, 5.842, 5.102], [4.154, 7.303, 7.209], [6.258, 8.78, 7.169], [6.22, 10.311, 5.103]]}}, "second_layer": {"material": "In0.3125Al0.6875As0.9375Sb0.0625", "cell": "one special quasirandom structure of 32 atoms", "unstrained_a_by_Vegards_law_A": 5.827, "mean_strain_in_plane_percent": 1.0, "strain_along_growth_axis_percent": -0.77, "mean_tensile_stress_in_plane_GPa": 1.5, "mean_bond_lengths_A": {"Al–As": 2.483, "Al–Sb": 2.628, "In–As": 2.626, "In–Sb": 2.746}, "band_gap_eV": {"HSE06": 1.623, "HSE06 with spin–orbit coupling": 1.54}, "HSE06_valleys_above_conduction_edge_eV": {"Γ": [0.0], "X": [0.32, 0.33, 0.27], "Δ": [0.4, 0.4, 0.36], "L": [0.42, 0.42, 0.57, 0.57]}, "splitting_of_top_two_valence_bands_from_its_parents_under_this_strain_eV": 0.083, "small_cells_own_highest_level_above_the_valence_edge_eV": 0.07, "structure_before_relaxing": {"cell_A": [[8.323, 0.0, 0.0], [0.0, 11.77, 0.0], [0.0, 0.0, 8.192]], "symbols": ["In", "As", "Al", "As", "In", "As", "Al", "As", "Al", "As", "Al", "As", "Al", "As", "Al", "As", "Al", "As", "In", "As", "In", "As", "Al", "Sb", "Al", "As", "Al", "As", "Al", "As", "In", "As"], "positions_A": [[0.0, 0.0, 1.024], [0.0, 1.471, 3.072], [2.081, 2.942, 3.072], [2.081, 4.414, 1.024], [0.0, 0.0, 5.12], [0.0, 1.471, 7.168], [2.081, 2.942, 7.168], [2.081, 4.414, 5.12], [0.0, 5.885, 1.024], [0.0, 7.356, 3.072], [2.081, 8.828, 3.072], [2.081, 10.299, 1.024], [0.0, 5.885, 5.12], [0.0, 7.356, 7.168], [2.081, 8.828, 7.168], [2.081, 10.299, 5.12], [4.161, 0.0, 1.024], [4.161, 1.471, 3.072], [6.242, 2.942, 3.072], [6.242, 4.414, 1.024], [4.161, 0.0, 5.12], [4.161, 1.471, 7.168], [6.242, 2.942, 7.168], [6.242, 4.414, 5.12], [4.161, 5.885, 1.024], [4.161, 7.356, 3.072], [6.242, 8.828, 3.072], [6.242, 10.299, 1.024], [4.161, 5.885, 5.12], [4.161, 7.356, 7.168], [6.242, 8.828, 7.168], [6.242, 10.299, 5.12]]}, "structure_after_relaxing": {"cell_A": [[8.323, 0.0, 0.0], [0.0, 11.77, 0.0], [0.0, 0.0, 8.177]], "symbols": ["In", "As", "Al", "As", "In", "As", "Al", "As", "Al", "As", "Al", "As", "Al", "As", "Al", "As", "Al", "As", "In", "As", "In", "As", "Al", "Sb", "Al", "As", "Al", "As", "Al", "As", "In", "As"], "positions_A": [[0.048, -0.044, 1.018], [0.126, 1.562, 3.055], [2.096, 3.008, 3.046], [2.083, 4.45, 1.036], [0.037, -0.011, 5.125], [0.015, 1.631, 7.18], [2.094, 3.011, 7.18], [2.093, 4.421, 5.098], [0.034, 5.882, 1.023], [0.017, 7.37, 3.03], [2.097, 8.77, 3.032], [2.185, 10.196, 1.008], [0.132, 5.959, 5.097], [0.125, 7.3, 7.18], [2.096, 8.767, 7.186], [2.083, 10.106, 5.122], [4.114, -0.026, 1.022], [4.026, 1.473, 2.96], [6.219, 2.923, 2.967], [6.241, 4.558, 0.929], [4.128, -0.009, 5.123], [4.14, 1.542, 7.273], [6.224, 2.932, 7.268], [6.235, 4.53, 5.195], [4.129, 5.878, 1.023], [4.145, 7.347, 3.042], [6.226, 8.76, 3.045], [6.142, 10.305, 1.115], [4.033, 5.954, 5.097], [4.035, 7.275, 7.17], [6.227, 8.741, 7.172], [6.244, 10.218, 5.015]]}}, "superlattice_before_relaxing": {"cell_A": [[8.323, 0.0, 0.0], [0.0, 11.77, 0.0], [0.0, 0.0, 32.683]], "symbols": ["Zn", "Se", "Zn", "Se", "Mg", "Se", "Zn", "Se", "Zn", "Se", "Mg", "Se", "Zn", "Se", "Mg", "Se", "Mg", "Se", "Mg", "Se", "Mg", "Se", "Mg", "Se", "Zn", "Se", "Mg", "Se", "Mg", "Se", "Mg", "Se", "Zn", "Se", "Zn", "Se", "Mg", "Se", "Zn", "Se", "Zn", "Se", "Mg", "Se", "Zn", "Se", "Mg", "Se", "Mg", "Se", "Mg", "Se", "Mg", "Se", "Mg", "Se", "Zn", "Se", "Mg", "Se", "Mg", "Se", "Mg", "Se", "In", "As", "Al", "As", "In", "As", "Al", "As", "Al", "As", "Al", "As", "Al", "As", "Al", "As", "Al", "As", "In", "As", "In", "As", "Al", "Sb", "Al", "As", "Al", "As", "Al", "As", "In", "As", "In", "As", "Al", "As", "In", "As", "Al", "As", "Al", "As", "Al", "As", "Al", "As", "Al", "As", "Al", "As", "In", "As", "In", "As", "Al", "Sb", "Al", "As", "Al", "As", "Al", "As", "In", "As"], "positions_A": [[0.04, 0.047, 1.017], [0.056, 1.507, 3.0], [2.051, 2.972, 3.038], [2.077, 4.423, 1.021], [0.003, 0.022, 5.103], [0.057, 1.51, 7.202], [2.053, 2.973, 7.167], [2.023, 4.356, 5.102], [0.019, 5.834, 1.018], [0.023, 7.228, 3.063], [2.07, 8.779, 3.033], [2.027, 10.353, 1.02], [0.03, 5.823, 5.106], [0.009, 7.235, 7.143], [2.064, 8.778, 7.171], [2.059, 10.269, 5.103], [4.157, 0.031, 1.02], [4.092, 1.574, 3.061], [6.254, 2.963, 3.037], [6.237, 4.525, 1.022], [4.106, 0.027, 5.103], [4.094, 1.574, 7.144], [6.254, 2.967, 7.169], [6.312, 4.453, 5.102], [4.136, 5.84, 1.026], [4.168, 7.312, 2.999], [6.288, 8.782, 3.036], [6.327, 10.386, 1.02], [4.157, 5.842, 5.102], [4.154, 7.303, 7.209], [6.258, 8.78, 7.169], [6.22, 10.311, 5.103], [0.04, 0.047, 9.181], [0.056, 1.507, 11.165], [2.051, 2.972, 11.202], [2.077, 4.423, 9.185], [0.003, 0.022, 13.267], [0.057, 1.51, 15.366], [2.053, 2.973, 15.331], [2.023, 4.356, 13.267], [0.019, 5.834, 9.182], [0.023, 7.228, 11.227], [2.07, 8.779, 11.198], [2.027, 10.353, 9.184], [0.03, 5.823, 13.271], [0.009, 7.235, 15.307], [2.064, 8.778, 15.335], [2.059, 10.269, 13.267], [4.157, 0.031, 9.185], [4.092, 1.574, 11.225], [6.254, 2.963, 11.201], [6.237, 4.525, 9.186], [4.106, 0.027, 13.267], [4.094, 1.574, 15.308], [6.254, 2.967, 15.333], [6.312, 4.453, 13.266], [4.136, 5.84, 9.19], [4.168, 7.312, 11.163], [6.288, 8.782, 11.2], [6.327, 10.386, 9.184], [4.157, 5.842, 13.266], [4.154, 7.303, 15.373], [6.258, 8.78, 15.334], [6.22, 10.311, 13.267], [0.048, 11.726, 17.347], [0.126, 1.562, 19.384], [2.096, 3.008, 19.375], [2.083, 4.45, 17.364], [0.037, 11.759, 21.453], [0.015, 1.631, 23.509], [2.094, 3.011, 23.509], [2.093, 4.421, 21.427], [0.034, 5.882, 17.351], [0.017, 7.37, 19.358], [2.097, 8.77, 19.361], [2.185, 10.196, 17.337], [0.132, 5.959, 21.425], [0.125, 7.3, 23.509], [2.096, 8.767, 23.514], [2.083, 10.106, 21.45], [4.114, 11.744, 17.351], [4.026, 1.473, 19.289], [6.219, 2.923, 19.296], [6.241, 4.558, 17.257], [4.128, 11.761, 21.451], [4.14, 1.542, 23.601], [6.224, 2.932, 23.597], [6.235, 4.53, 21.523], [4.129, 5.878, 17.352], [4.145, 7.347, 19.37], [6.226, 8.76, 19.373], [6.142, 10.305, 17.444], [4.033, 5.954, 21.425], [4.035, 7.275, 23.499], [6.227, 8.741, 23.501], [6.244, 10.218, 21.344], [0.048, 11.726, 25.524], [0.126, 1.562, 27.561], [2.096, 3.008, 27.552], [2.083, 4.45, 25.542], [0.037, 11.759, 29.631], [0.015, 1.631, 31.686], [2.094, 3.011, 31.686], [2.093, 4.421, 29.604], [0.034, 5.882, 25.528], [0.017, 7.37, 27.535], [2.097, 8.77, 27.538], [2.185, 10.196, 25.514], [0.132, 5.959, 29.603], [0.125, 7.3, 31.686], [2.096, 8.767, 31.691], [2.083, 10.106, 29.627], [4.114, 11.744, 25.528], [4.026, 1.473, 27.466], [6.219, 2.923, 27.473], [6.241, 4.558, 25.435], [4.128, 11.761, 29.628], [4.14, 1.542, 31.778], [6.224, 2.932, 31.774], [6.235, 4.53, 29.701], [4.129, 5.878, 25.529], [4.145, 7.347, 27.548], [6.226, 8.76, 27.551], [6.142, 10.305, 25.621], [4.033, 5.954, 29.602], [4.035, 7.275, 31.676], [6.227, 8.741, 31.678], [6.244, 10.218, 29.521]]}, "superlattice_after_relaxing": {"cell_A": [[8.323, 0.0, 0.0], [0.0, 11.77, 0.0], [0.0, 0.0, 32.683]], "symbols": ["Zn", "Se", "Zn", "Se", "Mg", "Se", "Zn", "Se", "Zn", "Se", "Mg", "Se", "Zn", "Se", "Mg", "Se", "Mg", "Se", "Mg", "Se", "Mg", "Se", "Mg", "Se", "Zn", "Se", "Mg", "Se", "Mg", "Se", "Mg", "Se", "Zn", "Se", "Zn", "Se", "Mg", "Se", "Zn", "Se", "Zn", "Se", "Mg", "Se", "Zn", "Se", "Mg", "Se", "Mg", "Se", "Mg", "Se", "Mg", "Se", "Mg", "Se", "Zn", "Se", "Mg", "Se", "Mg", "Se", "Mg", "Se", "In", "As", "Al", "As", "In", "As", "Al", "As", "Al", "As", "Al", "As", "Al", "As", "Al", "As", "Al", "As", "In", "As", "In", "As", "Al", "Sb", "Al", "As", "Al", "As", "Al", "As", "In", "As", "In", "As", "Al", "As", "In", "As", "Al", "As", "Al", "As", "Al", "As", "Al", "As", "Al", "As", "Al", "As", "In", "As", "In", "As", "Al", "Sb", "Al", "As", "Al", "As", "Al", "As", "In", "As"], "positions_A": [[0.026, 0.064, 0.944], [0.069, 1.398, 3.035], [2.056, 2.855, 3.05], [2.083, 4.358, 1.036], [0.038, -0.098, 5.111], [0.062, 1.412, 7.189], [2.058, 2.881, 7.166], [2.022, 4.265, 5.098], [0.033, 5.833, 0.936], [0.006, 7.133, 3.059], [2.064, 8.654, 2.98], [2.013, 10.262, 0.943], [0.026, 5.728, 5.096], [0.013, 7.148, 7.134], [2.065, 8.683, 7.134], [2.093, 10.158, 5.05], [4.143, -0.008, 1.005], [4.106, 1.474, 3.092], [6.273, 2.859, 3.038], [6.24, 4.439, 1.012], [4.136, -0.072, 5.125], [4.105, 1.481, 7.161], [6.265, 2.879, 7.15], [6.304, 4.362, 5.085], [4.13, 5.842, 0.922], [4.173, 7.212, 2.989], [6.277, 8.69, 3.037], [6.321, 10.346, 1.056], [4.146, 5.742, 5.088], [4.161, 7.22, 7.186], [6.27, 8.693, 7.164], [6.244, 10.216, 5.102], [0.032, -0.058, 9.165], [0.062, 1.418, 11.134], [2.055, 2.886, 11.201], [2.082, 4.34, 9.181], [0.032, -0.063, 13.226], [0.065, 1.496, 15.264], [2.054, 3.001, 15.451], [2.025, 4.257, 13.268], [0.022, 5.755, 9.178], [0.011, 7.147, 11.233], [2.06, 8.685, 11.183], [2.023, 10.248, 9.16], [0.025, 5.711, 13.259], [0.006, 7.204, 15.291], [2.082, 8.735, 15.34], [2.082, 10.186, 13.245], [4.134, -0.048, 9.21], [4.103, 1.484, 11.264], [6.266, 2.877, 11.167], [6.239, 4.441, 9.161], [4.132, -0.064, 13.309], [4.083, 1.44, 15.415], [6.243, 2.924, 15.343], [6.299, 4.353, 13.228], [4.139, 5.768, 9.172], [4.161, 7.226, 11.163], [6.272, 8.7, 11.193], [6.306, 10.296, 9.178], [4.143, 5.72, 13.236], [4.151, 7.222, 15.339], [6.234, 8.757, 15.342], [6.244, 10.236, 13.248], [0.028, 11.697, 17.44], [0.113, 1.671, 19.355], [2.094, 3.111, 19.368], [2.079, 4.54, 17.361], [0.033, 11.866, 21.444], [0.014, 1.72, 23.518], [2.091, 3.101, 23.519], [2.088, 4.505, 21.436], [0.006, 5.924, 17.411], [0.018, 7.473, 19.365], [2.096, 8.875, 19.409], [2.195, 10.256, 17.397], [0.131, 6.049, 21.426], [0.126, 7.39, 23.51], [2.094, 8.862, 23.538], [2.079, 10.21, 21.488], [4.115, 11.765, 17.423], [4.03, 1.581, 19.281], [6.212, 3.047, 19.282], [6.237, 4.652, 17.234], [4.129, 11.859, 21.443], [4.141, 1.635, 23.598], [6.225, 3.023, 23.613], [6.235, 4.618, 21.538], [4.15, 5.924, 17.43], [4.137, 7.443, 19.398], [6.218, 8.861, 19.373], [6.118, 10.319, 17.391], [4.03, 6.038, 21.441], [4.031, 7.366, 23.51], [6.227, 8.832, 23.501], [6.244, 10.312, 21.347], [0.044, 11.82, 25.543], [0.12, 1.65, 27.593], [2.093, 3.094, 27.561], [2.08, 4.538, 25.552], [0.039, 11.849, 29.674], [0.02, 1.639, 31.789], [2.084, 3.028, 31.637], [2.084, 4.512, 29.613], [0.032, 5.971, 25.527], [0.016, 7.466, 27.525], [2.1, 8.856, 27.543], [2.186, 10.292, 25.533], [0.137, 6.053, 29.582], [0.14, 7.319, 31.693], [2.066, 8.817, 31.653], [2.084, 10.194, 29.628], [4.115, 11.838, 25.522], [4.025, 1.563, 27.457], [6.213, 3.021, 27.514], [6.241, 4.642, 25.459], [4.122, 11.866, 29.628], [4.139, 1.661, 31.738], [6.238, 2.953, 31.75], [6.243, 4.636, 29.746], [4.128, 5.965, 25.536], [4.145, 7.428, 27.555], [6.221, 8.852, 27.55], [6.139, 10.396, 25.623], [4.026, 6.052, 29.621], [4.021, 7.351, 31.706], [6.254, 8.73, 31.591], [6.239, 10.314, 29.522]]}, "run_times": ["r²SCAN+rVV10 relaxation of a strained layer in VASP, 2 runs (32 atoms): 1,319 to 4,482 s each on 16 vCPUs (AMD EPYC).", "r²SCAN and HSE06 levels of a strained layer in VASP, 2 runs (32 atoms): 1,262 to 1,369 s each on 16 vCPUs (AMD EPYC).", "r²SCAN levels of a strained layer, without and with spin–orbit coupling, in VASP, 2 runs (32 atoms): 382 to 476 s each on 16 vCPUs (AMD EPYC).", "r²SCAN relaxation of the superlattice in VASP (128 atoms): 2,585 s on 60 vCPUs (AMD EPYC)."]}